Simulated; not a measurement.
{"formula": "U2Mn2C3", "space_group": "C2/m", "property": "electric field gradients and quadrupole couplings", "method": {"name": "r²SCAN", "program": "dft", "known_error": "In our tests on 74 crystals, none a known magnet or with a U, 83 quadrupole couplings lay typically 10% from the measured ones, but small ones can be far off, and in four salts with nearly degenerate d orbitals Fe's Mössbauer splittings were mostly 1.6 to 3 times too large."}, "notes": ["The gradients are for atoms at rest. Vzz is the tensor's principal value of largest size. A coupling is the size of eQVzz/h, for the isotope's tabulated quadrupole moment Q (Stone, IAEA, INDC(NDS)-0833, 2021). A site's number counts its element's sites in the structure's order.", "Spin–orbit coupling is left out, which can move the gradients at and beside U. In our tests it moved some heavy elements' by next to nothing, and Bi's in Bi₂Se₃ by over half.", "The gradients are those of the magnetic state, whose order, uneven filling of the orbitals or slight distortion can give a site a gradient or an asymmetry that the structure's symmetry forbids. Where it makes a site's atoms differ, the largest is given. An NQR line leaves out the hyperfine field of that order, which would split it.", "The remaining notes are on the crystal's structure and ground state.", "In our tests against measurement, r²SCAN bound uranium's carbides too weakly, by 0.05 to 0.3 eV per atom, and most where they have least carbon.", "DFT can miss strong correlation in the 5f bands of uranium, so the real states at the Fermi level may be quite different.", "r²SCAN can give a metal moments that are too large, or that the real one lacks, and can choose the wrong order."], "caution": "Some of these results are doubtful; see the notes after them.", "values": {"sites": {"U": {"Vzz_1e21_V_per_m2": null}, "Mn": {"Vzz_1e21_V_per_m2": -5.62, "asymmetry": 0.46, "Vzz_axis": "at 17° to its shortest bond (to C)", "isotope": "55Mn", "quadrupole_coupling_size_MHz": 44.9, "highest_NQR_line_MHz": 13.0}, "C1": {"Vzz_1e21_V_per_m2": -1.08, "asymmetry": 0.52}, "C2": {"Vzz_1e21_V_per_m2": -0.6, "asymmetry": 0.15}}}, "structure": {"cell": {"a": 11.644, "b": 3.118, "c": 5.24, "beta": 116.77}, "sites": [["U", "4i", 0.4098, 0, 0.5897], ["Mn", "4i", 0.1631, 0, 0.0007], ["C", "2a", 0, 0, 0], ["C", "4i", 0.2503, 0, 0.7517]], "relaxed_in": "r²SCAN", "starting_structure": "a calculated one from the Alexandria database"}, "ground_state": {"method": "r²SCAN", "program": "dft", "energy_above_hull_meV_per_atom": 0, "magnetic_order": "antiferromagnetic"}, "notes_on_the_results": {"notes": ["In 10²¹ V/m², Vzz comes out as −73.5 (asymmetry 0.29) at U. That isn't given as a value, since the f shell may be partly filled, and this calculation can't be relied on for which of its orbitals are filled.", "By Löwdin's projections, Mn's d orbitals hold 5.64 electrons, and dxy + dx²−y² − (dxz + dyz)/2 − dz² is 0.00, with z along the axis of Vzz. These counts move charge from anions to cations, so they compare only between sites with like neighbours, and to about 0.03 electron. A positive imbalance makes Vzz more positive, but uneven p orbitals, which aren't counted, often outweigh it.", "At C1 and C2, a coarser mesh of k-points may change the gradient by up to a quarter, or by 0.04 × 10²¹ V/m² where it is small."]}, "run_times": {"this_property": ["r²SCAN single point with electric field gradients, 2 runs (7 atoms, spin-polarised): 84 s (2,160 k-points) and 9.4 min (5,120 k-points) on 16 vCPUs.", "r²SCAN single point (7 atoms, 1,024 k-points, spin-polarised): 2.7 min on 16 vCPUs (Intel Xeon).", "Together these used 3.6 vCPU-hours."]}}